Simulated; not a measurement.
{"material": "amorphous Si₄₃Se₅₇", "family": "infrared chalcogenide glasses", "design": {"base": "Se", "second": "Si", "second_percent": 43, "third": null, "third_percent": 0, "fourth": null, "fourth_percent": 0}, "nominal_atomic_percent": {"Se": 57.0, "Si": 43.0}, "method": "One cell of this glass, which learned potentials quenched from the melt and DFT then relaxed. One cell's values scatter about the glass's. The melts were cooled under a load, which was chosen to bring six trial glasses near their measured densities. So fast a quench leaves more disorder than a real glass has, and the composition may really crystallise or unmix. VASP then calculated the cells in r²SCAN+rVV10 at one k-point, without spin. A cell counts as relaxed if no force is over 0.15 eV/Å. A learned potential proposes how the ions follow a strain or a field, and directions in which it slides are pinned. That can leave one cell's modulus a fifth too high. The moduli are Voigt's averages, an upper bound. Neighbours are counted within 0.4 Å of the sum of their covalent radii but not across four-membered rings, and their means are over the atoms. The mean bond length averages each kind of bond's median. The formation energy is from the elements' crystals and molecules, whose runs had their own cutoff and k-meshes, with no correction. The electrons' responses are plain r²SCAN's. The spectrum is of independent electrons on a finer mesh, with the empty bands raised by HSE06's shift. Tauc's line is fitted where α is 100,000 to 400,000 per cm. The index is at 1550 nm, from that spectrum alone. The index leaves out the defects' absorption, below the Tauc gap or under 0.25 eV in r²SCAN. A nearly gapless cell's index can be a fifth from the others'.", "check_against_measurements": {"summary": "Against measurements on chalcogenide films and glasses, this method's mean error, and its root-mean-square error in a change, were: density 3% low and 4% (32 cases, and 1 with no value); Young's modulus 14% low and 20% (32 cases); index 7% high and 11% (18 cases); dielectric constant κ 4% high and 24% (8 cases, and 2 with no value); Tauc gap 22% low and 29% (27 cases). Over amorphous materials of all sorts, they were 1% high and 2% for 50 bond lengths, and 1% high and 13% for 53 coordination numbers. Between like materials the Tauc gap did no better than predicting no change. There were too few cases to judge dielectric constant κ. No formation energy or thermal conductivity was compared.", "properties": {"density": {"bar": "met", "least_change_taken_as_resolved": "10%"}, "Young's modulus": {"bar": "missed, with an error in a change of 20%, against a bar of 13% and 44% for predicting no change", "least_change_taken_as_resolved": "22%"}, "refractive index": {"bar": "missed, with an error in a change of 11%, against a bar of 3.5% and 22% for predicting no change", "least_change_taken_as_resolved": "13%"}, "mean bond length": {"bar": "missed, with an error in a change of 2.7% among films, against a bar of 2% and 22% for predicting no change", "least_change_taken_as_resolved": "4%"}, "mean coordination number": {"bar": "missed, with an error in a change of 13% (15% among films), against a bar of 10% and 69% for predicting no change", "least_change_taken_as_resolved": "17%"}}, "failed": {"Tauc gap, between like materials": "an error in a change of 29%, against a bar of 9% and 24% for predicting no change"}}, "atoms_in_the_cell": {"Se": 57, "Si": 43}, "density_g_per_cm3": 3.348, "youngs_modulus_gpa": 27.474, "mean_coordination": 2.86, "mean_bond_length_angstrom": 2.311, "formation_energy_ev_per_atom": -0.299, "refractive_index": 2.371, "tauc_gap_ev": 2.192, "bulk_modulus_gpa": 17.389, "shear_modulus_gpa": 11.108, "electronic_dielectric_constant": 6.196, "hse06_gap_between_levels_at_gamma_ev": 0.936, "failures": ["It gave no ions' response. The learned potential, which proposes the ions' moves, kept sliding into other minima."], "structure_from_the_learned_potential": {"cubic_cell_side_angstrom": 14.053, "positions_angstrom": {"Se": [[4.914, 12.186, 8.819], [8.157, 3.948, 8.781], [1.162, 12.445, 10.825], [6.548, 7.762, 6.899], [7.488, 7.667, 11.821], [4.513, 4.425, 8.589], [8.319, 5.524, 0.929], [13.688, 1.286, 5.279], [12.835, 5.713, 10.16], [12.14, 9.496, 9.297], [3.035, 1.401, 9.779], [11.692, 12.148, 11.852], [8.833, 10.374, 8.365], [5.285, 1.061, 6.684], [11.739, 13.012, 7.228], [11.818, 1.465, 0.124], [13.555, 5.085, 5.435], [1.646, 13.036, 7.056], [9.995, 0.788, 9.9], [2.918, 6.108, 4.584], [4.449, 8.44, 10.223], [8.262, 11.973, 5.493], [0.644, 2.809, 12.115], [7.379, 9.75, 1.025], [12.203, 5.06, 0.925], [3.797, 1.582, 13.652], [0.883, 12.129, 3.084], [4.661, 8.328, 0.004], [11.61, 9.994, 5.678], [8.669, 13.002, 13.82], [9.511, 6.966, 9.0], [10.304, 6.982, 3.661], [11.358, 3.058, 7.385], [3.13, 9.569, 6.857], [2.499, 5.462, 11.183], [6.408, 1.243, 10.227], [7.365, 2.084, 0.448], [4.679, 1.27, 2.997], [6.101, 3.998, 5.048], [1.613, 6.63, 0.864], [1.124, 8.76, 9.802], [12.97, 8.995, 2.372], [6.22, 7.144, 3.143], [9.756, 4.06, 12.16], [8.503, 0.897, 6.72], [2.913, 9.14, 3.113], [2.416, 2.731, 6.064], [10.757, 3.096, 3.63], [1.185, 3.511, 2.516], [4.701, 4.716, 1.437], [4.299, 12.182, 1.203], [6.123, 11.19, 11.956], [13.779, 1.327, 8.774], [10.738, 13.555, 3.145], [1.553, 10.375, 13.947], [5.895, 4.498, 12.005], [4.537, 12.162, 4.96]], "Si": [[10.762, 8.489, 1.9], [12.338, 3.118, 5.313], [13.751, 6.201, 13.69], [4.571, 3.244, 6.572], [10.283, 5.618, 13.79], [6.213, 3.68, 9.901], [13.203, 7.964, 10.598], [10.172, 11.469, 6.624], [4.229, 9.896, 4.868], [8.003, 10.911, 13.229], [4.736, 0.398, 8.76], [2.522, 7.716, 11.195], [7.807, 4.015, 13.353], [13.323, 9.916, 0.313], [13.488, 13.873, 0.081], [1.515, 4.289, 4.649], [2.518, 11.044, 1.987], [8.735, 8.181, 7.255], [12.837, 8.185, 12.898], [6.282, 8.721, 4.794], [12.933, 1.741, 10.945], [2.473, 8.177, 13.495], [8.244, 1.681, 8.816], [10.591, 0.889, 7.681], [9.851, 8.593, 5.226], [9.256, 10.266, 2.221], [10.035, 9.034, 9.901], [4.893, 5.359, 3.658], [14.035, 1.614, 3.05], [12.174, 11.943, 0.039], [1.061, 14.047, 1.819], [9.208, 9.151, 12.162], [3.547, 11.8, 6.998], [10.22, 12.242, 1.329], [8.257, 9.981, 4.317], [5.205, 2.498, 1.164], [13.481, 13.637, 11.797], [3.378, 0.249, 1.398], [1.412, 13.945, 9.156], [5.643, 8.952, 12.067], [11.797, 1.432, 2.397], [0.321, 5.015, 11.763], [10.64, 7.906, 13.577]]}}, "structure_relaxed_by_dft": {"cubic_cell_side_angstrom": 14.147, "positions_angstrom": {"Se": [[5.055, 12.283, 8.794], [8.134, 3.971, 8.823], [1.167, 12.521, 10.97], [6.575, 7.963, 6.962], [7.515, 7.807, 11.866], [4.462, 4.389, 8.693], [8.414, 5.69, 0.893], [13.857, 1.272, 5.296], [12.93, 5.8, 10.168], [12.225, 9.631, 9.398], [3.092, 1.319, 9.869], [11.775, 12.3, 11.999], [8.917, 10.6, 8.486], [5.346, 1.108, 6.723], [11.801, 13.121, 7.296], [11.938, 1.43, 0.178], [13.651, 5.072, 5.461], [1.715, 13.058, 7.159], [10.063, 0.899, 10.005], [2.864, 6.126, 4.534], [4.44, 8.611, 10.292], [8.331, 11.978, 5.44], [0.707, 2.863, 12.057], [7.399, 9.825, 1.055], [12.273, 5.143, 0.807], [3.756, 1.623, 13.797], [0.901, 12.169, 3.102], [4.672, 8.33, 14.08], [11.68, 10.101, 5.765], [8.763, 13.038, 14.045], [9.51, 7.153, 9.116], [10.471, 6.771, 4.332], [11.493, 3.029, 7.441], [3.243, 9.645, 6.824], [2.508, 5.569, 11.218], [6.443, 1.275, 10.297], [7.374, 2.162, 0.403], [4.733, 1.26, 2.996], [6.09, 4.077, 5.111], [1.575, 6.699, 0.792], [1.157, 8.811, 9.749], [12.9, 8.852, 2.355], [6.241, 7.18, 3.187], [9.783, 4.09, 12.249], [8.552, 0.847, 6.826], [3.017, 9.211, 3.101], [2.434, 2.749, 6.11], [10.892, 3.071, 3.652], [1.186, 3.486, 2.53], [4.711, 4.746, 1.476], [4.284, 12.274, 1.202], [6.151, 11.318, 12.088], [13.905, 1.25, 8.828], [10.842, 13.59, 3.211], [1.496, 10.393, 14.072], [5.936, 4.605, 12.066], [4.59, 12.283, 4.953]], "Si": [[10.697, 8.162, 1.828], [12.452, 3.088, 5.356], [13.813, 6.278, 13.684], [4.583, 3.281, 6.643], [10.346, 5.794, 13.787], [6.213, 3.713, 9.991], [13.336, 8.051, 10.599], [10.24, 11.574, 6.649], [4.341, 10.012, 4.834], [8.036, 10.994, 13.356], [4.803, 0.399, 8.796], [2.522, 7.832, 11.239], [7.854, 4.132, 13.439], [13.231, 9.85, 0.353], [13.581, 13.888, 0.09], [1.503, 4.272, 4.668], [2.512, 11.081, 1.951], [8.756, 8.416, 7.392], [12.916, 8.255, 12.861], [6.403, 8.816, 4.802], [13.036, 1.778, 10.968], [2.463, 8.277, 13.556], [8.285, 1.703, 8.903], [10.653, 0.889, 7.774], [9.957, 8.587, 5.413], [9.399, 10.106, 2.156], [10.099, 9.22, 10.004], [4.888, 5.409, 3.693], [14.135, 1.58, 3.06], [12.247, 11.948, 0.086], [1.063, 14.08, 1.837], [9.242, 9.294, 12.204], [3.643, 11.881, 7.01], [10.323, 12.191, 1.427], [8.444, 9.961, 4.304], [5.229, 2.529, 1.17], [13.597, 13.787, 11.89], [3.382, 0.24, 1.431], [1.444, 13.975, 9.258], [5.667, 9.076, 12.134], [11.89, 1.366, 2.448], [0.319, 5.084, 11.776], [10.718, 8.102, 13.55]]}}, "run_times": ["melt and quench on a learned NEP in LAMMPS, and an anneal on PET-MAD-S 1.6, 6 runs (100 atoms): 705 to 1,610 s each on 4 vCPUs (AMD EPYC, Intel Xeon).", "r²SCAN+rVV10 relaxation in VASP, 6 runs (100 atoms): 962 to 4,978 s each on 16 vCPUs (AMD EPYC, Intel Xeon).", "r²SCAN response to a field in VASP, 4 runs (100 atoms): 1,030 to 2,375 s each on 16 vCPUs (AMD EPYC).", "r²SCAN+rVV10 force constants in VASP, with no result, 2 runs: 266 to 444 s each on 16 vCPUs (AMD EPYC).", "r²SCAN+rVV10 elastic constants in VASP, 6 runs (100 atoms): 718 to 2,112 s each on 16 vCPUs (AMD EPYC, Intel Xeon).", "HSE06 levels in VASP, 4 runs (100 atoms): 116 to 367 s each on 16 vCPUs (AMD EPYC, Intel Xeon).", "r²SCAN optical spectrum in VASP, 4 runs (100 atoms): 440 to 597 s each on 16 vCPUs (AMD EPYC).", "r²SCAN+rVV10 force constants in VASP, 2 runs (100 atoms): 423 to 638 s each on 16 vCPUs (AMD EPYC, Intel Xeon)."]}